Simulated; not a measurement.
{"formula": "V4MnGa", "space_group": "P4/mmm", "property": "Bader charges", "method": {"name": "r²SCAN, with Bader's analysis of the density", "program": "our DFT code", "known_error": "In our tests on over 100 crystals, our DFT code's and VASP's mean charges of an element differed by 0.01 e in the median, and by about 0.3 e at most, in perchlorates, where our DFT code's match a calculation with all the electrons."}, "notes": ["A Bader charge is not an oxidation state: in a salt it's usually smaller, and in an alloy it also counts how the atoms share the space.", "Our own script averages the atoms' charges, and gives any maximum of the density on a bond between two like atoms of a non-metal or metalloid to those atoms.", "Electrons between the atoms, as in an electride, count as an atom's unless the density has a maximum there.", "The remaining notes are on the crystal's structure and ground state.", "r²SCAN can give a metal moments that are too large, or that the real one lacks, and can choose the wrong order.", "r²SCAN's large moments on V made several metals' volumes over 5% too large in our tests."], "values": {"mean_charges_e": {"V": 0.33, "Mn": -0.45, "Ga": -0.87}, "mean_basin_volumes_Å3": {"V": 12.8, "Mn": 15.5, "Ga": 16.5}}, "structure": {"cell": {"a": 3.1, "c": 8.646}, "sites": [["V", "2g", 0, 0, 0.3337], ["V", "2h", 0.5, 0.5, 0.1745], ["Mn", "1a", 0, 0, 0], ["Ga", "1d", 0.5, 0.5, 0.5]], "relaxed_in": "r²SCAN", "starting_structure": "a calculated one from the Open Quantum Materials Database"}, "ground_state": {"method": "r²SCAN", "program": "our DFT code", "energy_above_hull_meV_per_atom": 94, "magnetic_order": "antiferromagnetic"}, "run_times": {"this_property": ["Our DFT code, r²SCAN single point with Bader charges (12 atoms, 512 k-points, spin-polarised): 36 s on 16 vCPUs (Intel Xeon)."]}}